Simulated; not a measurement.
{"formula": "MnNb3O6", "space_group": "C2/m", "property": "magnetocrystalline anisotropy and orbital moments", "method": {"name": "r²SCAN with spin–orbit coupling, in the projected form, by second variation, and then self-consistently", "program": "dft", "known_error": "Our tests hardly cover such a crystal, and so don't give its error. r²SCAN has no unique form for spins that can tilt. On 60 random magnets with small cells, in the DFT code but with older PAW data and coarser k-meshes, the spin–orbit part in its multicollinear form, which we trust less, differed from the projected form's by a median of 21%, and had the other sign for 6."}, "notes": ["These values belong to the calculated collinear order, which may well not be the real one, and another order would have others.", "With 4d and 5d ions we have set three insulators against measurements, whose sizes are uncertain by a factor of two or three. For SrRu₂O₆ and NaOsO₃ r²SCAN gave the measured easy axis, but a smaller size, by up to about five times, or fifteen with canting left out. For (NH₄)₂ReF₆, with rubidium standing in for its ammonium, it gave about twice the size that a powder's susceptibility suggests, and the other sign.", "An element's sites are numbered as they come in the structure.", "The remaining notes are on the crystal's structure and ground state.", "In our tests on oxides of divalent Mn or Ni, the gap in r²SCAN with a U was mostly too narrow, by up to 1.8 eV.", "r²SCAN+U can choose the wrong magnetic order, or give one to a crystal that really has none."], "caution": "Some of these results are doubtful; see the notes after them.", "values": {"anisotropy_constant_MJ_per_m3": 0.065, "anisotropy_energy_meV_per_magnetic_atom": 0.048, "easy_axis": "b", "hard_axis": "[0.26 0 1]", "direction_is_clear_of_the_known_error": false, "orbital_moments_μB": {"spins along b": {"Nb2": -0.005}, "spins along [1 0 0.58]": {"Nb2": -0.019}}}, "structure": {"cell": {"a": 9.661, "b": 10.153, "c": 6.562, "beta": 132.7}, "sites": [["Mn", "4i", 0.0187, 0, 0.2667], ["Nb", "4i", 0.4994, 0, 0.1965], ["Nb", "8j", 0.2219, 0.276, 0.2205], ["O", "4g", 0, 0.1497, 0], ["O", "4h", 0, 0.1464, 0.5], ["O", "8j", 0.1922, 0.3639, 0.9158], ["O", "8j", 0.198, 0.3663, 0.4728]], "relaxed_in": "r²SCAN+U (U = 1.7 eV on Mn)", "starting_structure": "a measured one from the Crystallography Open Database"}, "ground_state": {"method": "r²SCAN+U", "program": "dft", "energy_above_hull_meV_per_atom": 21, "magnetic_order": "antiferromagnetic"}, "notes_on_the_results": {"notes": ["In the calculated order, spins are parallel out to 3.27 Å, and opposed in all of the Mn–Mn pairs at 3.32 Å. The real crystal's pattern can be another.", "These values may be far off, even in sign, since it is an insulator whose Nb has 0 of one spin's d orbitals, and none of the other's, over 80% full.", "Spin–orbit coupling is added to the collinear state by second variation, and then self-consistently. In r²SCAN the spin moments within atomic spheres are Mn ±4.28, Nb2 ±0.19 μB. This calculation leaves out the U, so its moments and gap differ from the ground state's. Without spin–orbit coupling, and on a rough k-mesh, the gap is about 0.1 eV. With the coupling, the narrowest in the self-consistent runs is 0.10 eV.", "The easiest direction comes out as b. Spins along [1 0 0.58] cost 0.048 meV per magnetic atom more, and along [0.26 0 1], the hardest, 0.095. The barrier between the first two is K = 0.065 MJ/m³. K is less than semilocal functionals usually miss by in an insulator, so which direction is easier isn't settled.", "In meV per magnetic atom, the energy along [1 0 0.58] less that along b is made of +0.0366 from spin–orbit coupling in second variation, −0.0001 from making it self-consistent and +0.0112 from the dipolar fields between the atoms (without a sample's shape). Half the change in each element's spin–orbit energy is Mn +0.0347, Nb +0.0073, O −0.0050. That splits what two elements cause together equally between them, and would add up to the first part if second order were exact.", "Orbital moments are means over a site's atoms, projected on orthogonalised (Löwdin) atomic orbitals, in second variation, and positive where parallel to the atom's spin.", "The dipolar part is summed over the spin density of the run without spin–orbit coupling. It leaves out each atom's field on itself, taking an atom to be all the points that lie nearest to it. With touching spheres as the atoms, it would be +0.0013 meV per magnetic atom, in place of +0.0112.", "In its projected form, r²SCAN sees the spin density only along the direction that is being tested, so a tilt of the spins away from that direction has no exchange field.", "The finest k-mesh has 256 points, with a smearing of 0.05 eV. The directions are compared by their free energies at that smearing. The PAW data and the cutoff, of 594 eV, are the defaults of the DFT code.", "The anisotropy is for 0 K, and includes the dipolar energy. We haven't tested the orbital moments against measurements. The anisotropy belongs to the distorted crystal, and can be quite different in space group Immm, with which the relaxation began.", "The remaining notes are on the crystal's structure and ground state.", "The crystal's relaxation began in space group Immm with 20 atoms in the primitive cell, and didn't keep that symmetry."]}, "run_times": {"this_property": ["r²SCAN single point (40 atoms, 32 k-points, spin-polarised): 25 s on 16 vCPUs (Intel Xeon).", "NumPy and SciPy, dipolar sum over the spin density: 20 s on 16 vCPUs (Intel Xeon).", "r²SCAN single point with force-theorem magnetic anisotropy, continued from the converged state, 2 runs (40 atoms, 32 k-points, spin-polarised): 59 s and 4.2 min (256-point k-mesh for the non-self-consistent bands) on 16 vCPUs (Intel Xeon).", "r²SCAN+SOC single point, 4 runs (40 atoms, 256 k-points, non-collinear): 7.7 to 9.9 min each on 16 vCPUs (Intel Xeon), summing to 34 min.", "Together these used 11 vCPU-hours."]}}